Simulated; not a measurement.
{"formula": "Ca3ZnIn2", "space_group": "Cmmm", "property": "plasma frequency and Fermi velocity", "method": {"name": "r²SCAN", "program": "The DFT code and BoltzTraP2 26.3.1", "known_error": "In our tests on 28 metals, its plasma frequencies missed the measured ones by 13% in the median and were mostly too high, most of all in the magnets Fe and FeSn, at 1.7 and 2.6 times the measured."}, "notes": ["BoltzTraP2 interpolated the bands from 1452 irreducible k-points. The sums over the Fermi surface are at 300 K, without spin–orbit coupling. The plasma frequency is Drude's, unscreened. All electrons are taken to have one mean free path λ, which isn't calculated. Correlations that make electrons heavier are left out."], "structure": {"cell": {"a": 5.342, "b": 15.987, "c": 3.803}, "sites": [["Ca", "2a", 0, 0, 0], ["Ca", "4i", 0, 0.3408, 0], ["Zn", "2c", 0.5, 0, 0.5], ["In", "4j", 0, 0.1708, 0.5]], "relaxed_in": "r²SCAN", "starting_structure": "a calculated one from the Alexandria database"}, "values": {"plasma_frequency_eV": 5.86, "rms_fermi_velocity_1e5_m_per_s": 8.34, "resistivity_times_mean_free_path_1e-16_ohm_m2": 12.5, "lowest_plasma_frequency_eV": 5.76, "highest_plasma_frequency_eV": 5.99, "resistivity_times_mean_free_path_along_best_axis_1e-16_ohm_m2": 12.0, "resistivity_times_mean_free_path_along_worst_axis_1e-16_ohm_m2": 12.8}, "ground_state": {"method": "r²SCAN", "program": "dft", "energy_above_hull_meV_per_atom": 26, "magnetic_order": "none"}, "notes_on_the_results": {"notes": ["The plasma frequency is 5.99 eV along c, 5.84 along b and 5.76 along a, with a root mean square of 5.86. On their own k-mesh, these sums have 0.51 states per eV and atom at the Fermi level.", "The resistivity times λ is 12.0 × 10⁻¹⁶ Ω m² along c, 12.7 along b and 12.8 along a, with a harmonic mean of 12.5."]}, "run_times": {"this_property": ["r²SCAN single point with band energies (6 atoms, 270 k-points, bands at 85 k-points): 13 s on 4 vCPUs (AMD EPYC).", "r²SCAN single point with band energies, 6 runs (6 atoms, 270 k-points): from 7 s (bands at 224 k-points) to 16 s (bands at 1,452 k-points) on 16 vCPUs (AMD EPYC), summing to 57 s.", "BoltzTraP2, band interpolation and Boltzmann transport, 4 runs (6 atoms, 4 bands): from 11 s (224 irreducible k-points) to 21 s (1,452 irreducible k-points) on 4 vCPUs (AMD EPYC), summing to 55 s.", "Together these used 20 vCPU-minutes."]}}